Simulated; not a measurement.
{"formula": "CeHf7O16", "space_group": "P1", "property": "second-order optical susceptibility", "method": {"name": "r²SCAN perturbation theory to third order, for the electrons at low frequency with the ions held", "program": "The DFT code, with our own scripts for the figures over directions", "known_error": "In our tests on 17 crystals with gaps over 1.5 eV in r²SCAN, a main entry was typically 15% from the one measured with infrared light and at worst 3 times it, in NaNO₂, and small entries were far rougher."}, "notes": ["The response has local fields but no excitons, and keeps r²SCAN's own gap, which is about 2.1 eV on its k-mesh, though a mesh can miss the band edges.", "d is half of χ⁽²⁾, in Voigt's notation with x along a, y along b and z normal to both. Symmetry, and Kleinman's at low frequency, gives the entries that aren't listed, and all change sign in the inverted crystal.", "A powder's d is Kurtz and Perry's root mean square over orientations, which ignores phase matching. The largest d is a size, without its sign.", "A direction in square brackets is a lattice vector's.", "The values leave out spin–orbit coupling.", "The remaining notes are on the crystal's structure and ground state.", "The gap in r²SCAN is typically 20 to 30% too narrow, by our tests.", "With spin–orbit coupling a gap in r²SCAN is usually too narrow, so it needn't be nearer the real one than the gap without."], "caution": "The crystal's structure or ground state is in some doubt; see the notes after the results.", "structure": {"cell": {"a": 7.175, "b": 7.263, "c": 7.323, "alpha": 60.39, "beta": 60.82, "gamma": 89.68}, "sites": [["Ce", "1a", 0.0023, 0.0022, -0.0019], ["Hf", "1a", 0.0262, 0.5426, 0.9484], ["Hf", "1a", 0.0468, 0.026, 0.4463], ["Hf", "1a", 0.4942, 0.0048, 0.5104], ["Hf", "1a", 0.5095, 0.4938, 0.0093], ["Hf", "1a", 0.522, 0.0413, 0.9453], ["Hf", "1a", 0.5367, 0.5188, 0.4494], ["Hf", "1a", 0.9918, 0.5157, 0.5098], ["O", "1a", 0.0025, 0.3403, 0.8346], ["O", "1a", 0.1247, 0.8931, 0.7357], ["O", "1a", 0.1734, 0.8742, 0.2228], ["O", "1a", 0.1776, 0.3576, 0.1166], ["O", "1a", 0.3072, 0.4824, 0.3537], ["O", "1a", 0.3712, 0.6757, 0.6178], ["O", "1a", 0.4018, 0.1703, 0.697], ["O", "1a", 0.4065, 0.116, 0.2439], ["O", "1a", 0.4896, 0.8112, 0.8515], ["O", "1a", 0.6162, 0.3974, 0.7494], ["O", "1a", 0.6561, 0.8439, 0.1289], ["O", "1a", 0.6726, 0.3887, 0.2016], ["O", "1a", 0.8153, 0.0088, 0.3499], ["O", "1a", 0.8731, 0.1701, 0.6353], ["O", "1a", 0.8761, 0.6771, 0.7083], ["O", "1a", 0.8963, 0.6036, 0.2544]], "relaxed_in": "r²SCAN", "starting_structure": "an ordered model of a disordered alloy, made by putting other elements into a structure from the Materials Project or the Crystallography Open Database and relaxing it with the learned potential PET-OMat"}, "values": {"powder_d_pm_per_V": 4.98, "largest_d_with_pump_and_harmonic_polarised_alike_pm_per_V": 8.24, "light_polarised_for_that_d": "along [110]", "d_pm_per_V": {"d16": -5.15, "d23": 3.82, "d13": 3.1, "d12": -2.93, "d11": 1.97, "d31": -1.43, "d14": 1.17, "d32": -1.13, "d22": -1.0, "d33": 0.89}, "refractive_indices_for_light_polarised": {"at θ = 28° from z and φ = −155° from x": 2.223, "at θ = 62° from z and φ = 28° from x": 2.228, "at θ = 89° from z and φ = −63° from x": 2.274}, "miller_ratio_pm_per_V": 0.076}, "ground_state": {"method": "r²SCAN", "program": "dft", "energy_above_hull_meV_per_atom": 44, "magnetic_order": "none"}, "notes_on_the_results": {"notes": ["Miller's ratio is the powder's d over the cube of the mean linear susceptibility. The run bounds its own numerical error at 0.23 pm/V in an entry of d.", "The remaining notes are on the crystal's structure and ground state.", "The ground state's band edges weren't searched for again with spin–orbit coupling, so its gap with that may be too wide."]}, "run_times": {"this_property": ["r²SCAN DFPT Raman tensors and χ⁽²⁾ with their ground state (24 atoms, 4×4×4 k-mesh, 4×4×4 k-mesh for the field's response in a reduced basis): 53 min on 16 vCPUs (AMD EPYC)."]}}